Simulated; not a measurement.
{"formula": "SnIrO4", "space_group": "Cmmm", "property": "orbital make-up of the electronic states", "method": {"name": "r²SCAN, with Löwdin's projections of the states", "program": "our DFT code", "known_error": "In our tests on 61 crystals, our DFT code and VASP agreed within 0.05 eV on a centre and 1 point on a share nine times in ten, but another choice of orbitals often changes a share by 10 to 60% of itself, and typically moves a centre by 0.1 eV, or by 0.3 for an early metal's d and 0.7 for a metal's p."}, "notes": ["Our DFT code projects the states on free atoms' orbitals, made orthogonal by Löwdin's method, and our own script averages over energy, so counts and shares are approximate.", "A shell's centre is the mean energy of the middle 80% of its filled states, over all its element's atoms, and its marks are the means around their 10% and 90% points. Its count includes its share of the bonds, so a formally empty shell has one too.", "What a shell has below the lowest energy that is counted, as in the 2s bands of N, O and F, is left out, so its count can be short.", "Energies are from the Fermi level, and states are counted down to −12 eV, or −17 for Sn 5s. A shell may have gaps between its marks, so its centre is a mean and needn't be a level. Weight in a distant band can pull a mark far out, and the centre too.", "Densities of states are of both spins, and are converged to about 5%, except beside narrow peaks and in dips. Those at the Fermi level are averaged over about 0.1 eV, so beside a steep edge they take in its tail.", "The rest of the states lies in shells that aren't named, such as most elements' outer s, or in no orbital, as between the atoms. Most metals' empty p shells aren't projected on, so their neighbours' counts and shares take in part of that weight.", "These states are calculated without spin–orbit coupling, which would split Ir 5d and Sn 5p.", "The remaining notes are on the crystal's structure and ground state.", "Without a U, r²SCAN can turn an insulating oxide or halide with moments into a metal.", "The magnetic orders were compared without spin–orbit coupling, which is strong on Ir, and can change which is lowest.", "r²SCAN can give a metal moments that are too large, or that the real one lacks, and can choose the wrong order."], "values": {"filled_shells": {"Sn 5s": {"electrons_per_atom": 0.6, "centre_eV": -8.33, "lower_mark_eV": -9.3, "upper_mark_eV": -3.7}, "Sn 5p": {"electrons_per_atom": 0.8, "centre_eV": -5.94, "lower_mark_eV": -7.9, "upper_mark_eV": -2.7}, "Ir 5d": {"electrons_per_atom": 6.7, "centre_eV": -3.37, "lower_mark_eV": -7.5, "upper_mark_eV": -0.5}, "O 2p": {"electrons_per_atom": 4.9, "centre_eV": -4.73, "lower_mark_eV": -7.8, "upper_mark_eV": -2.1}}, "states_at_the_fermi_level_per_eV_per_atom": 0.14, "mean_states_per_eV_per_atom_in_ranges_from_the_fermi_level": {"−1.5 to 0 eV": 0.5, "−0.3 to 0 eV": 0.35, "0 to 0.3 eV": 0.21, "0 to 1.5 eV": 0.12}, "shares_at_the_fermi_level_percent": {"Ir 5d": 60, "O 2p": 37, "Sn 5p": 1, "Sn 5s": 1, "the rest": 2}, "states_at_the_fermi_level_per_eV_per_atom_of_its_element": {"Sn 5s": 0.006, "Sn 5p": 0.009, "Ir 5d": 0.5, "O 2p": 0.076}}, "structure": {"cell": {"a": 6.565, "b": 6.562, "c": 3.196}, "sites": [["Sn", "2a", 0, 0, 0], ["Ir", "2c", 0.5, 0, 0.5], ["O", "4g", 0.3161, 0, 0], ["O", "4j", 0, 0.1966, 0.5]], "relaxed_in": "r²SCAN", "starting_structure": "a calculated one from the Open Quantum Materials Database"}, "ground_state": {"method": "r²SCAN", "program": "our DFT code", "energy_above_hull_meV_per_atom": 94, "magnetic_order": "antiferromagnetic"}, "notes_on_the_results": {"notes": ["Within 1.5 eV of the Fermi level the density of states, per eV and atom and averaged over about 0.1 eV, is highest (0.73) at −1.05 eV. It stays above half of that from −1.58 to −0.88 eV, which reaches beyond those 1.5 eV. Within 1.5 eV of the Fermi level it is lowest (0.008) at +0.95 eV.", "The remaining notes are on the crystal's structure and ground state.", "Spin–orbit coupling takes the ground state's density of states at the Fermi level from 0.14 to 0.25 per eV per atom."]}, "run_times": {"this_property": ["Our DFT code, r²SCAN single point with density of states (12 atoms, 352 k-points, 2,058-point k-mesh for the density of states, spin-polarised): 39 s on 16 vCPUs (AMD EPYC)."]}}